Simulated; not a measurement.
{"formula": "ZnWO4", "space_group": "P2/c", "property": "the electronic and static permittivities, Born charges and optical vibrations at Γ", "method": {"name": "the dielectric response, starting from the crystal as relaxed in PBE", "program": "our DFT code", "run_in": "PBE", "as_run": ["Our DFT code calculated the response to a field and the vibrations at Γ by perturbation theory in PBE, for the relaxed crystal."], "by_quantity": ["birefringence: PBE, of the electrons alone, at long wavelengths; in size", "refractive index: PBE, of the electrons alone, at long wavelengths"], "in_general": "Perturbation theory gives the electronic permittivity and, except in most magnets, the Born charges. Where it can't take the ground state's functional, another stands in. Harmonic vibrations give the ions' part. Against measurements, r²SCAN's electronic permittivity was typically 5% off (HSE06's 2%), at worst 31% high or 66% low, and the top frequency 3%. Across 120 crystals, r²SCAN's static permittivity was typically 4% off below 20, and 21% above. Our DFT code gives the electrons' response and force constants. A repeat uses VASP. Our own scripts take slopes where runs give only forces or Berry phases, impose symmetry and sum rules, find the modes, and apply Gonze and Lee's formulas."}, "notes": ["Our DFT code calculated the response to a field and the vibrations at Γ by perturbation theory in PBE, for the relaxed crystal."], "values": {"electronic_permittivity": 5.23, "static_permittivity": 20.8, "refractive_index": 2.286, "birefringence": 0.181, "lowest_optical_vibration_at_Γ_in_cm⁻¹": 77, "highest_vibration_at_Γ_without_the_longitudinal_shift_in_cm⁻¹": 861, "highest_vibration_at_Γ_with_the_longitudinal_shift_in_cm⁻¹": 861}, "structure": {"cell": {"a": 4.733, "b": 5.826, "c": 4.956, "beta": 90.93}, "sites": [["Zn", "2e", 0, 0.183, 0.25], ["W", "2f", 0.5, 0.6812, 0.25], ["O", "4g", 0.2447, 0.1275, 0.5964], ["O", "4g", 0.285, 0.3944, 0.0623]], "relaxed_in": "PBE", "starting_structure": "a measured one from the Crystallography Open Database"}, "notes_on_the_results": {"notes": ["Electronic permittivity ε∞, with the ions held: 4.89 along b, and from 5.06 to 5.73 in the plane of a and c, with a mean of 5.23. Well below the gap and above the vibrations, the mean gives a refractive index of 2.286, and the birefringence is 0.181.", "Born charges in e, as means over directions: Zn +2.94 (principal values +2.66, +2.70 and +3.45), W +6.09 (principal values +5.05, +5.68 and +7.53), O1 −2.16 (principal values −4.13, −1.38 and −0.97), O2 −2.35 (principal values −3.88, −2.21 and −0.97).", "Static permittivity, with the ions free and the cell held: 17.2 along b, and from 20.0 to 25.1 in the plane of a and c, with a mean of 20.8. Of the 15.5 that the ions add to the mean, 4.02 comes from the vibration at 229 cm⁻¹ (kinetic energy 82% O and 12% W), 3.43 from that at 126 cm⁻¹ (51% Zn, 39% O and 10% W) and 2.40 from that at 132 cm⁻¹ (79% Zn and 14% W). The polar vibrations' mean frequency, weighted by what each adds and taken over inverse squares, is 176 cm⁻¹.", "Optical vibrations at Γ, without the longitudinal shift, run from 77 to 861 cm⁻¹, and number 33. The lowest one's kinetic energy is 74% W and 19% Zn, and the highest one's 97% O. With the field that a long polar wave brings, the polar vibrations reach 858 cm⁻¹ at most, so the highest frequency is still the 861 of one that isn't polar."]}, "run_times": {"this_calculation": ["Our DFT code, PBE DFPT Γ-point phonons, permittivity and Born charges with their ground state (12 atoms, 108 k-points): 2.9 min on 16 vCPUs (Intel Xeon)."]}}